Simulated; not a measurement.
{"formula": "SrPd2In2", "space_group": "Pnma", "property": "electric field gradients and quadrupole couplings", "method": {"name": "r²SCAN", "program": "our DFT code", "known_error": "In our tests on 74 crystals, 83 quadrupole couplings of various elements lay typically 10% from the measured ones, and within 25% four times in five, though small ones can be far off."}, "notes": ["The gradients are for atoms at rest. Vzz is the tensor's principal value of largest size. A coupling is the size of eQVzz/h, for the isotope's tabulated quadrupole moment Q (Stone, IAEA, INDC(NDS)-0833, 2021). A site's number counts its element's sites in the structure's order.", "Spin–orbit coupling is left out, which can move the gradients at and beside In. In our tests it moved some heavy elements' by next to nothing, and Bi's in Bi₂Se₃ by over half."], "caution": "Some of these results are doubtful; see the notes after them.", "values": {"sites": {"Sr": {"Vzz_1e21_V_per_m2": 2.35, "asymmetry": 0.4, "isotope": "87Sr", "quadrupole_coupling_size_MHz": 17.3, "highest_NQR_line_MHz": 2.85}, "Pd1": {"Vzz_1e21_V_per_m2": 9.12, "asymmetry": 0.34, "isotope": "105Pd", "quadrupole_coupling_size_MHz": 146, "highest_NQR_line_MHz": 42.8}, "Pd2": {"Vzz_1e21_V_per_m2": -2.32, "asymmetry": 0.0, "isotope": "105Pd", "quadrupole_coupling_size_MHz": 37.0, "highest_NQR_line_MHz": 11.1}, "In1": {"Vzz_1e21_V_per_m2": -1.19, "asymmetry": 0.04, "Vzz_axis": "at 24° to its shortest bond (to Pd)", "isotope": "115In", "quadrupole_coupling_size_MHz": 22.3, "highest_NQR_line_MHz": 3.71}, "In2": {"Vzz_1e21_V_per_m2": -6.62, "asymmetry": 0.05, "Vzz_axis": "at 50° to its shortest bond (to Pd)", "isotope": "115In", "quadrupole_coupling_size_MHz": 124, "highest_NQR_line_MHz": 20.6}}}, "structure": {"cell": {"a": 8.52, "b": 4.575, "c": 11.978}, "sites": [["Sr", "4c", 0.2138, 0.25, 0.1632], ["Pd", "4c", 0.411, 0.25, 0.4774], ["Pd", "4c", 0.4712, 0.25, 0.8385], ["In", "4c", 0.1015, 0.25, 0.4495], ["In", "4c", 0.1357, 0.25, 0.8566]], "relaxed_in": "r²SCAN", "starting_structure": "a guess, made by putting other elements into another crystal's structure, and relaxing or resizing it with learned potentials"}, "ground_state": {"method": "r²SCAN", "program": "our DFT code", "energy_above_hull_meV_per_atom": 25, "magnetic_order": "none"}, "notes_on_the_results": {"notes": ["At In1, a coarser mesh of k-points changes the gradient by 18%.", "By Löwdin's projections, In1's p orbital along the axis of Vzz holds 0.71 electrons, and the two across it 0.68 each on average; In2's p orbital along the axis of Vzz holds 0.77 electrons, and the two across it 0.67 each on average. These counts move charge from anions to cations, so they compare only between sites with like neighbours, and to about 0.03 electron. In our tests an imbalance of under 0.2 electron followed the gradient poorly.", "The gradient at Pd1 and Pd2 is what is left of large parts that cancel. In our repeats of gradients over 0.3 × 10²¹ V/m² that passed our other checks, our DFT code's and VASP's sizes differed by over a quarter at 3 of 36 sites of Pd and 12 of 55 of Pt.", "At Sr, Pd1 and Pd2, a coarser mesh of k-points may change the gradient by up to a quarter, or by 0.04 × 10²¹ V/m² where it is small."]}, "run_times": {"this_property": ["Our DFT code, r²SCAN single point with electric field gradients, 2 runs (20 atoms): 44 s (192 k-points) and 59 s (400 k-points) on 16 vCPUs (Intel Xeon).", "Our DFT code, r²SCAN single point (20 atoms, 192 k-points): 37 s on 16 vCPUs (Intel Xeon).", "Together these used 37 vCPU-minutes."]}}